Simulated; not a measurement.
{"formula": "Rb2ZnP2Se6", "space_group": "P-1", "property": "electric field gradients and quadrupole couplings", "method": {"name": "r²SCAN+rVV10", "program": "dft", "known_error": "In our tests on 74 crystals, 83 quadrupole couplings of various elements lay typically 10% from the measured ones, and within 25% four times in five, though small ones can be far off."}, "notes": ["The gradients are for atoms at rest. Vzz is the tensor's principal value of largest size. A coupling is the size of eQVzz/h, for the isotope's tabulated quadrupole moment Q (Stone, IAEA, INDC(NDS)-0833, 2021). A site's number counts its element's sites in the structure's order.", "The remaining notes are on the crystal's structure and ground state.", "The gap in r²SCAN+rVV10 is typically 20 to 30% too narrow, by our tests."], "caution": "Some of these results are doubtful; see the notes after them.", "values": {"sites": {"Rb1": {"Vzz_1e21_V_per_m2": 1.23, "asymmetry": 0.38, "isotope": "87Rb", "quadrupole_coupling_size_MHz": 3.98, "highest_NQR_line_MHz": 2.04}, "Rb2": {"Vzz_1e21_V_per_m2": -1.24, "asymmetry": 0.52, "isotope": "87Rb", "quadrupole_coupling_size_MHz": 4.0, "highest_NQR_line_MHz": 2.09}, "Zn": {"Vzz_1e21_V_per_m2": 2.47, "asymmetry": 0.26, "Vzz_axis": "at 57° to its shortest bond (to Se)", "isotope": "67Zn", "quadrupole_coupling_size_MHz": 7.29, "highest_NQR_line_MHz": 2.16}, "P1": {"Vzz_1e21_V_per_m2": -1.79, "asymmetry": 0.82}, "P2": {"Vzz_1e21_V_per_m2": -1.33, "asymmetry": 0.6}, "Se1": {"Vzz_1e21_V_per_m2": 49.2, "asymmetry": 0.21}, "Se2": {"Vzz_1e21_V_per_m2": 40.7, "asymmetry": 0.66}, "Se3": {"Vzz_1e21_V_per_m2": 43.3, "asymmetry": 0.64}, "Se4": {"Vzz_1e21_V_per_m2": 48.3, "asymmetry": 0.18}, "Se5": {"Vzz_1e21_V_per_m2": 44.4, "asymmetry": 0.56}, "Se6": {"Vzz_1e21_V_per_m2": 41.5, "asymmetry": 0.6}}}, "structure": {"cell": {"a": 7.59, "b": 7.443, "c": 12.711, "alpha": 105.68, "beta": 96.37, "gamma": 111.12}, "sites": [["Rb", "2i", 0.0888, 0.2364, 0.4076], ["Rb", "2i", 0.2035, 0.401, 0.1043], ["Zn", "2i", 0.4478, 0.0215, 0.7501], ["P", "2i", 0.3449, 0.8793, 0.9704], ["P", "2i", 0.4138, 0.829, 0.4592], ["Se", "2i", 0.1247, 0.7453, 0.3662], ["Se", "2i", 0.2074, 0.0103, 0.8663], ["Se", "2i", 0.2389, 0.8974, 0.1267], ["Se", "2i", 0.3244, 0.5832, 0.8806], ["Se", "2i", 0.4194, 0.7101, 0.6007], ["Se", "2i", 0.4062, 0.2553, 0.6539]], "relaxed_in": "r²SCAN+rVV10", "starting_structure": "a calculated one from the Materials Cloud three-dimensional crystals database, as copied in the data set Massive Atomic Diversity"}, "ground_state": {"method": "r²SCAN+rVV10", "program": "dft", "energy_above_hull_meV_per_atom": 0, "magnetic_order": "none"}, "notes_on_the_results": {"notes": ["Where the asymmetry is near 1, Vzz's sign and axis say little."]}, "run_times": {"this_property": ["r²SCAN+rVV10 single point with electric field gradients (22 atoms, 75 k-points): 29 s on 16 vCPUs (AMD EPYC)."]}}